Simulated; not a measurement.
{"formula": "YVO4", "space_group": "I4_1/amd", "property": "large polarons", "method": {"name": "r²SCAN, by Fröhlich's model and Feynman's solution of it, from the band masses, the Born charges and the vibrations at Γ", "program": "dft", "known_error": "In our tests on six simple semiconductors and halides, the electrons' coupling lay within 20% of the value that follows from measurements in five (listed by Devreese, arXiv:cond-mat/0004497) and was half of it in CuCl (whose measured phonon we took from memory), and holes, edges of d or f bands and compounds of Pb, Bi or Po weren't tested."}, "notes": ["Masses are in electron masses, at the polar phonons' energy from each band edge, and α is the Fröhlich coupling. The model leaves out short-range forces, which can trap a carrier whatever its α.", "The remaining notes are on the crystal's structure and ground state.", "In our tests on thirteen oxides of pentavalent V, the gap in r²SCAN was from 13% narrower than the measured one to 30% wider, and more often wider."], "caution": "Some of these results are doubtful; see the notes after them.", "values": {"electron_frohlich_coupling": 2.66, "electron_polaron_binding_meV": 182, "electron_polaron_mass_m_e": 2.1, "hole_frohlich_coupling": 5.44, "hole_polaron_binding_meV": 393, "hole_polaron_mass_m_e": null, "mean_longitudinal_polar_phonon_meV": 66}, "structure": {"origin_choice": 2, "cell": {"a": 7.129, "c": 6.284}, "sites": [["Y", "4a", 0, 0.75, 0.125], ["V", "4b", 0, 0.25, 0.375], ["O", "16h", 0, 0.066, 0.2014]], "relaxed_in": "r²SCAN", "starting_structure": "a measured one from the Crystallography Open Database"}, "ground_state": {"method": "r²SCAN", "program": "dft", "energy_above_hull_meV_per_atom": 0, "magnetic_order": "none"}, "notes_on_the_results": {"notes": ["ε∞ is 3.96 and ε₀ is 11.2, and 1/ε∞ − 1/ε₀, as a mean over directions, is 0.162. The longitudinal polar modes that screen most lie between 38 and 119 meV. One mean stands for them only roughly.", "Electrons, at Γ: the conductivity mass is 1.2, and α uses ⟨√m⟩² = 1.2. Summed over the polar modes, α is 2.66, and with a mean phonon of 66 meV the length √(ħ/2mω) is 6.9 Å. The polaron is bound by 182 meV, and its mass is 2.1.", "Holes, at Γ: the conductivity mass is 4.4, and α uses ⟨√m⟩² = 5.2. Summed over the polar modes, α is 5.44, and with a mean phonon of 66 meV the length √(ħ/2mω) is 3.3 Å. The polaron is bound by 393 meV, and its mass is 56. With the band's anisotropy, the coupling is taken to add to the polaron's mass as α = 6.85 would in a round band. By direction and band, the masses run from about 2.8 to 15 or more, so one mass stands for them only roughly. The polaron's mass counts as no value, since at so strong a coupling it rises steeply with any error in α, and the carrier may trap itself.", "The remaining notes are on the crystal's structure and ground state.", "Only estimates put some other structures of this formula higher, so one may still be lower. They rest on stored DFT results in the DFT code's r²SCAN and the DFT code's r²SCAN+rVV10, shifted by a fit to the scale of the DFT code's r²SCAN. Only the shift depends on structures that a learned potential relaxed."]}, "run_times": {"this_property": ["r²SCAN DFPT Γ-point phonons, permittivity and Born charges with their ground state (12 atoms, 4×4×4 k-mesh): 66 s on 16 vCPUs (AMD EPYC).", "r²SCAN single point with band energies (12 atoms, 4×4×4 k-mesh, bands at 49 k-points): 6 s on 4 vCPUs (AMD EPYC).", "Together these used 18 vCPU-minutes."]}}